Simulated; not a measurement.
{"formula": "Tl4ThTe4", "space_group": "C2/m", "property": "effective masses", "method": {"name": "r²SCAN+rVV10 without spin–orbit coupling or phonons, as the bare bands' conductivity masses, averaged over each edge's carriers at 300 K", "program": "The DFT code and BoltzTraP2 26.3.1", "known_error": "We have no test on the bands of thorium, whose masses depend strongly on the functional."}, "notes": ["A carrier's mass is the harmonic mean over directions.", "The distance to the next band is the least at one k-point, among the states within 0.1 eV of the edge.", "In reality an actinide's 5f bands are much changed by spin–orbit coupling and by correlation, which are left out, so the figures for any edge that is made of them are only a rough guide.", "Coordinates of k are in the reciprocal axes of the conventional cell.", "The remaining notes are on the crystal's structure and ground state.", "The gap in r²SCAN+rVV10 is typically 20 to 30% too narrow, by our tests.", "With spin–orbit coupling a gap in r²SCAN+rVV10 is usually too narrow, so it needn't be nearer the real one than the gap without."], "values": {"electron_mass_mₑ": 0.7, "electron_masses_by_direction_mₑ": {"along b": 0.59, "at 7° from [10−1]": 0.7, "at 12° from [101]": 0.86}, "electron_density_of_states_mass_mₑ": 2.5, "effective_density_of_conduction_states_at_300_K_per_cm3": 9.8e+19, "conduction_bottom_at": "near k = (0.58, 0.42, 0.28)", "distance_to_the_next_conduction_band_eV": 0.07, "hole_mass_mₑ": 0.77, "hole_masses_by_direction_mₑ": {"along b": 0.43, "at 17° from a": 1.0, "at 17° from the normal to the ab plane": 1.6}, "hole_density_of_states_mass_mₑ": 1.2, "effective_density_of_valence_states_at_300_K_per_cm3": 3.3e+19, "valence_top_at": "Γ", "distance_to_the_next_valence_band_eV": 0.16}, "structure": {"cell": {"a": 14.793, "b": 4.615, "c": 10.99, "beta": 119.44}, "sites": [["Tl", "4i", 0.1892, 0, 0.7507], ["Tl", "4i", 0.4244, 0, 0.5953], ["Th", "2a", 0, 0, 0], ["Te", "4i", 0.1755, 0, 0.3093], ["Te", "4i", 0.3852, 0, 0.0658]], "relaxed_in": "r²SCAN+rVV10", "starting_structure": "a calculated one from the Alexandria database"}, "ground_state": {"method": "r²SCAN+rVV10", "program": "dft", "energy_above_hull_meV_per_atom": 11, "magnetic_order": "none"}, "run_times": {"this_property": ["r²SCAN+rVV10 single point with band energies, 6 runs (9 atoms, 30 k-points): from 7 s (bands at 53 k-points) to 17 s (bands at 320 k-points) on 16 vCPUs, summing to 81 s.", "r²SCAN+rVV10 single point with band energies (9 atoms, 30 k-points, bands at 1 k-point): 8 s on 4 vCPUs (AMD EPYC).", "BoltzTraP2, band interpolation and Boltzmann transport (9 atoms, 6 bands, 649 irreducible k-points): 33 s on 4 vCPUs (AMD EPYC).", "Together these used 24 vCPU-minutes."]}}